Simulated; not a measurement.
{"formula": "ScAgAl", "space_group": "P-6m2", "property": "core-level binding energy in X-ray photoemission", "of": {"line": "Ag 3d5/2"}, "method": {"name": "HSE06 without the valence electrons' spin–orbit coupling, with a core electron lifted to the Fermi level on one atom in a supercell of 36 atoms, and the valence electrons relaxed (ΔSCF)", "program": "dft", "known_error": "In our tests without moments, this calculation in HSE06 put 15 measured lines of elements past Ti too low by 0.4 to 2.8 eV, so only differences between one element's crystals should be set against measurements."}, "notes": ["The spins were started in the crystal's ferromagnetic order.", "The energies are the calculation's own, with no measured line to set their scale. In the supercell, the DFT code's search for a lower state of the electrons was off. Satellites, vibrations and surfaces are left out."], "caution": "The crystal's structure or ground state is in some doubt; see the notes after the results.", "structure": {"cell": {"a": 4.52, "c": 3.183}, "sites": [["Sc", "1a", 0, 0, 0], ["Ag", "1d", "1/3", "2/3", 0.5], ["Al", "1f", "2/3", "1/3", 0.5]], "relaxed_in": "r²SCAN", "starting_structure": "a calculated one from the Alexandria database"}, "values": {"binding_energy_from_the_fermi_level_eV": 366.76, "counted_from": "the Fermi level"}, "ground_state": {"method": "r²SCAN", "program": "dft", "energy_above_hull_meV_per_atom": 23, "magnetic_order": "ferromagnetic"}, "notes_on_the_results": {"notes": ["The same calculation in plain r²SCAN gives 369.06 eV. Part of that difference is the core's own, and alike in all of the element's crystals.", "The remaining notes are on the crystal's structure and ground state.", "Learned potentials relaxed some other structures of this formula and put them higher, and DFT didn't calculate them, so one may still be lower.", "DFT often gives a metal weak moments that the real one lacks, so this one's may not be real."]}, "run_times": {"this_property": ["HSE06 single point (3 atoms, 768 k-points, spin-polarised): 31 s on 16 vCPUs (AMD EPYC).", "HSE06 ΔSCF core-level binding energy from a ground state and a core-hole run (36 atoms, 4×4×4 k-mesh, spin-polarised): 88 min on 32 vCPUs (AMD EPYC).", "r²SCAN single point (3 atoms, 768 k-points, spin-polarised): 11 s on 4 vCPUs (AMD EPYC).", "r²SCAN ΔSCF core-level binding energy from a ground state and a core-hole run (36 atoms, 4×4×4 k-mesh, spin-polarised): 88 s on 16 vCPUs (AMD EPYC).", "Together these used 48 vCPU-hours."]}}